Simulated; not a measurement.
{"series": "A molecule breaks one of a surface atom's bonds (the etchant: HF; the surface: α-cristobalite SiO₂(101) with 4.9 single silanols per nm²; the site: 1; the bond: to OH; the atom's end groups: (OH); the atom's bonds to the solid: 3)", "what_changes": "the proton's relay", "about": "These values are gathered from the members' own records, and the series may have further members that aren't given here. A pair of members is compared in the methods that have both. The methods disagree on it if two put it in opposite orders, each by more than any stated margin, and it's otherwise too close to tell if one is within that margin. Signs are counted likewise. A percentage is null where the mean size is within the margin. Agreement between methods doesn't show that they're right.", "quantities": [{"quantity": "the barrier from the lowest earlier minimum on the surface to the saddle, in eV", "methods_and_checks": ["Plane-wave PAW DFT on slabs in the DFT code, with no zero-point terms. A learned potential proposed the structures, r²SCAN+rVV10 converged them, and any other method is a single point on those. Where 17 saddles from the same search were set against experiments, mostly for small molecules on silicon and metals, r²SCAN+rVV10's energy from the gas was off by 0.38 eV on average (70% of their mean size), and too low in 16. Against seven measured activation energies of eliminations from silanes, halodisilanes and germanes in the gas, r²SCAN+rVV10 with zero-point terms was off by 0.18 eV on average (8%), and missed our mark on the changes between like reactions (0.28 eV off, or about 100% of their mean size). On those molecules ωB97M-V (7%) and CCSD(T) (5%) met our marks. The highest step of one atom's removal didn't predict the measured activation energies of eight whole etches of Si and SiO₂, and missed our mark. Three of those, all by halogens or their atoms, had a stage for which no path to a stable product was found, and the other five were off by 0.8 eV on average (about 80%). RPBE has no dispersion term, so can put a state that dispersion binds, as it does a large adsorbed molecule, far too high. The methods' agreement is therefore also counted without it. A value “on a cluster” is a hybrid's on the slab, corrected to the named method on a cluster that is cut from it, and so isn't independent of that hybrid's."], "members": [{"member": "HF", "r²SCAN+rVV10": 0.92, "CCSD(T) on a cluster": 1.17, "HSE06-D3(BJ)": 1.08, "rev-vdW-DF2": 0.92, "RPBE": 1.19, "ωB97M-V": 1.03}, {"member": "H₂O", "note": "Its own record lists a doubt.", "r²SCAN+rVV10": 1.17, "CCSD(T) on a cluster": 1.08, "HSE06-D3(BJ)": 1.2, "rev-vdW-DF2": 1.21, "RPBE": 1.11, "ωB97M-V": 1.05}, {"member": "MeOH", "r²SCAN+rVV10": 0.9, "CCSD(T) on a cluster": 1.04, "HSE06-D3(BJ)": 1.01, "rev-vdW-DF2": 0.89, "RPBE": 1.07, "ωB97M-V": 0.97}, {"member": "NH₃", "note": "Its own record lists a doubt. Its path starts with one bond already parted, for which no saddle was located. In its adsorbed complex a proton is shared or has passed to a base.", "r²SCAN+rVV10": 1.11, "CCSD(T) on a cluster": 1.01, "HSE06-D3(BJ)": 1.19, "rev-vdW-DF2": 1.24, "RPBE": 1.19, "ωB97M-V": 1.0}, {"member": "a group of the surface", "r²SCAN+rVV10": 1.75, "CCSD(T) on a cluster": 1.92, "HSE06-D3(BJ)": 1.95, "rev-vdW-DF2": 1.77, "RPBE": 2.16, "ωB97M-V": 1.8}, {"member": "none", "r²SCAN+rVV10": 1.22, "CCSD(T) on a cluster": 1.37, "HSE06-D3(BJ)": 1.3, "rev-vdW-DF2": 1.18, "RPBE": 1.3, "ωB97M-V": 1.26}], "agreement": {"margin": 0.03, "all methods but CCSD(T) on a cluster and RPBE": {"on_each_member's_sign": {"agree": 6, "disagree": 0}, "on_each_pair's_order": {"agree": 8, "disagree": 1, "too_close_to_tell": 6}}, "all methods": {"on_each_member's_sign": {"agree": 6, "disagree": 0}, "on_each_pair's_order": {"agree": 8, "disagree": 4, "too_close_to_tell": 3}}, "HSE06-D3(BJ) against r²SCAN+rVV10": {"on_each_member's_sign": {"agree": 6, "disagree": 0}, "on_each_pair's_order": {"agree": 13, "disagree": 0, "too_close_to_tell": 2}, "mean_difference": 0.11, "mean_absolute_difference_as_percent_of_the_mean_size": 9.3, "mean_absolute_difference_in_changes_between_members_as_percent_of_their_mean_size": 21.5}, "rev-vdW-DF2 against r²SCAN+rVV10": {"on_each_member's_sign": {"agree": 6, "disagree": 0}, "on_each_pair's_order": {"agree": 11, "disagree": 1, "too_close_to_tell": 3}, "mean_difference": 0.0233, "mean_absolute_difference_as_percent_of_the_mean_size": 3.4, "mean_absolute_difference_in_changes_between_members_as_percent_of_their_mean_size": 19.6}, "ωB97M-V against r²SCAN+rVV10": {"on_each_member's_sign": {"agree": 6, "disagree": 0}, "on_each_pair's_order": {"agree": 11, "disagree": 0, "too_close_to_tell": 4}, "mean_difference": 0.00667, "mean_absolute_difference_as_percent_of_the_mean_size": 7.1, "mean_absolute_difference_in_changes_between_members_as_percent_of_their_mean_size": 32.6}, "CCSD(T) on a cluster against r²SCAN+rVV10": {"on_each_member's_sign": {"agree": 6, "disagree": 0}, "on_each_pair's_order": {"agree": 11, "disagree": 2, "too_close_to_tell": 2}, "mean_difference": 0.0867, "mean_absolute_difference_as_percent_of_the_mean_size": 12.7, "mean_absolute_difference_in_changes_between_members_as_percent_of_their_mean_size": 48.8}, "RPBE against r²SCAN+rVV10": {"on_each_member's_sign": {"agree": 6, "disagree": 0}, "on_each_pair's_order": {"agree": 11, "disagree": 2, "too_close_to_tell": 2}, "mean_difference": 0.158, "mean_absolute_difference_as_percent_of_the_mean_size": 15.1, "mean_absolute_difference_in_changes_between_members_as_percent_of_their_mean_size": 57.8}}}, {"quantity": "the largest rise on the whole way from the reactants to the products, any desorption included, in eV", "methods_and_checks": ["Plane-wave PAW DFT on slabs in the DFT code, with no zero-point terms. A learned potential proposed the structures, r²SCAN+rVV10 converged them, and any other method is a single point on those. Where 17 saddles from the same search were set against experiments, mostly for small molecules on silicon and metals, r²SCAN+rVV10's energy from the gas was off by 0.38 eV on average (70% of their mean size), and too low in 16. Against seven measured activation energies of eliminations from silanes, halodisilanes and germanes in the gas, r²SCAN+rVV10 with zero-point terms was off by 0.18 eV on average (8%), and missed our mark on the changes between like reactions (0.28 eV off, or about 100% of their mean size). On those molecules ωB97M-V (7%) and CCSD(T) (5%) met our marks. The highest step of one atom's removal didn't predict the measured activation energies of eight whole etches of Si and SiO₂, and missed our mark. Three of those, all by halogens or their atoms, had a stage for which no path to a stable product was found, and the other five were off by 0.8 eV on average (about 80%). RPBE has no dispersion term, so can put a state that dispersion binds, as it does a large adsorbed molecule, far too high. The methods' agreement is therefore also counted without it. A value “on a cluster” is a hybrid's on the slab, corrected to the named method on a cluster that is cut from it, and so isn't independent of that hybrid's."], "members": [{"member": "HF", "note": "It includes the relay's own desorption.", "r²SCAN+rVV10": 1.42, "CCSD(T) on a cluster": 1.2, "HSE06-D3(BJ)": 1.33, "rev-vdW-DF2": 1.32, "RPBE": 1.19, "ωB97M-V": 1.23}, {"member": "H₂O", "note": "Its own record lists a doubt. It includes the relay's own desorption.", "r²SCAN+rVV10": 1.26, "CCSD(T) on a cluster": 1.15, "HSE06-D3(BJ)": 1.2, "rev-vdW-DF2": 1.21, "RPBE": 1.11, "ωB97M-V": 1.16}, {"member": "MeOH", "note": "It includes the relay's own desorption.", "r²SCAN+rVV10": 1.13, "CCSD(T) on a cluster": 1.04, "HSE06-D3(BJ)": 1.06, "rev-vdW-DF2": 1.04, "RPBE": 1.07, "ωB97M-V": 1.03}, {"member": "NH₃", "note": "Its own record lists a doubt. Its path starts with one bond already parted, for which no saddle was located. In its adsorbed complex a proton is shared or has passed to a base. It includes the relay's own desorption.", "r²SCAN+rVV10": 1.52, "CCSD(T) on a cluster": 1.15, "HSE06-D3(BJ)": 1.44, "rev-vdW-DF2": 1.5, "RPBE": 1.19, "ωB97M-V": 1.26}, {"member": "a group of the surface", "r²SCAN+rVV10": 1.75, "CCSD(T) on a cluster": 1.92, "HSE06-D3(BJ)": 1.95, "rev-vdW-DF2": 1.77, "RPBE": 2.16, "ωB97M-V": 1.8}, {"member": "none", "r²SCAN+rVV10": 1.22, "CCSD(T) on a cluster": 1.37, "HSE06-D3(BJ)": 1.3, "rev-vdW-DF2": 1.18, "RPBE": 1.3, "ωB97M-V": 1.26}], "agreement": {"margin": 0.03, "all methods but CCSD(T) on a cluster and RPBE": {"on_each_member's_sign": {"agree": 6, "disagree": 0}, "on_each_pair's_order": {"agree": 11, "disagree": 1, "too_close_to_tell": 3}}, "all methods": {"on_each_member's_sign": {"agree": 6, "disagree": 0}, "on_each_pair's_order": {"agree": 10, "disagree": 4, "too_close_to_tell": 1}}, "HSE06-D3(BJ) against r²SCAN+rVV10": {"on_each_member's_sign": {"agree": 6, "disagree": 0}, "on_each_pair's_order": {"agree": 13, "disagree": 1, "too_close_to_tell": 1}, "mean_difference": -0.00333, "mean_absolute_difference_as_percent_of_the_mean_size": 7.0, "mean_absolute_difference_in_changes_between_members_as_percent_of_their_mean_size": 46.6}, "rev-vdW-DF2 against r²SCAN+rVV10": {"on_each_member's_sign": {"agree": 6, "disagree": 0}, "on_each_pair's_order": {"agree": 14, "disagree": 0, "too_close_to_tell": 1}, "mean_difference": -0.0467, "mean_absolute_difference_as_percent_of_the_mean_size": 3.9, "mean_absolute_difference_in_changes_between_members_as_percent_of_their_mean_size": 19.7}, "ωB97M-V against r²SCAN+rVV10": {"on_each_member's_sign": {"agree": 6, "disagree": 0}, "on_each_pair's_order": {"agree": 11, "disagree": 1, "too_close_to_tell": 3}, "mean_difference": -0.0933, "mean_absolute_difference_as_percent_of_the_mean_size": 8.9, "mean_absolute_difference_in_changes_between_members_as_percent_of_their_mean_size": 53.8}, "CCSD(T) on a cluster against r²SCAN+rVV10": {"on_each_member's_sign": {"agree": 6, "disagree": 0}, "on_each_pair's_order": {"agree": 10, "disagree": 4, "too_close_to_tell": 1}, "mean_difference": -0.0783, "mean_absolute_difference_as_percent_of_the_mean_size": 13.4, "mean_absolute_difference_in_changes_between_members_as_percent_of_their_mean_size": 92.1}, "RPBE against r²SCAN+rVV10": {"on_each_member's_sign": {"agree": 6, "disagree": 0}, "on_each_pair's_order": {"agree": 11, "disagree": 3, "too_close_to_tell": 1}, "mean_difference": -0.0467, "mean_absolute_difference_as_percent_of_the_mean_size": 15.2, "mean_absolute_difference_in_changes_between_members_as_percent_of_their_mean_size": 113.5}}}, {"quantity": "the saddle's energy from the gas, in eV", "methods_and_checks": ["Plane-wave PAW DFT on slabs in the DFT code, with no zero-point terms. A learned potential proposed the structures, r²SCAN+rVV10 converged them, and any other method is a single point on those. Where 17 saddles from the same search were set against experiments, mostly for small molecules on silicon and metals, r²SCAN+rVV10's energy from the gas was off by 0.38 eV on average (70% of their mean size), and too low in 16. Against seven measured activation energies of eliminations from silanes, halodisilanes and germanes in the gas, r²SCAN+rVV10 with zero-point terms was off by 0.18 eV on average (8%), and missed our mark on the changes between like reactions (0.28 eV off, or about 100% of their mean size). On those molecules ωB97M-V (7%) and CCSD(T) (5%) met our marks. The highest step of one atom's removal didn't predict the measured activation energies of eight whole etches of Si and SiO₂, and missed our mark. Three of those, all by halogens or their atoms, had a stage for which no path to a stable product was found, and the other five were off by 0.8 eV on average (about 80%). RPBE has no dispersion term, so can put a state that dispersion binds, as it does a large adsorbed molecule, far too high. The methods' agreement is therefore also counted without it. A value “on a cluster” is a hybrid's on the slab, corrected to the named method on a cluster that is cut from it, and so isn't independent of that hybrid's."], "members": [{"member": "HF", "r²SCAN+rVV10": -0.45, "CCSD(T) on a cluster": 0.0, "HSE06-D3(BJ)": -0.2, "rev-vdW-DF2": -0.32, "RPBE": 0.41, "ωB97M-V": -0.17}, {"member": "H₂O", "note": "Its own record lists a doubt.", "r²SCAN+rVV10": -0.31, "CCSD(T) on a cluster": -0.12, "HSE06-D3(BJ)": -0.18, "rev-vdW-DF2": -0.16, "RPBE": 0.4, "ωB97M-V": -0.2}, {"member": "MeOH", "r²SCAN+rVV10": -0.56, "CCSD(T) on a cluster": -0.24, "HSE06-D3(BJ)": -0.35, "rev-vdW-DF2": -0.45, "RPBE": 0.4, "ωB97M-V": -0.36}, {"member": "NH₃", "note": "Its own record lists a doubt. Its path starts with one bond already parted, for which no saddle was located. In its adsorbed complex a proton is shared or has passed to a base.", "r²SCAN+rVV10": -0.75, "CCSD(T) on a cluster": -0.46, "HSE06-D3(BJ)": -0.57, "rev-vdW-DF2": -0.57, "RPBE": 0.17, "ωB97M-V": -0.58}, {"member": "a group of the surface", "r²SCAN+rVV10": 1.03, "CCSD(T) on a cluster": 1.31, "HSE06-D3(BJ)": 1.27, "rev-vdW-DF2": 1.12, "RPBE": 1.76, "ωB97M-V": 1.17}, {"member": "none", "r²SCAN+rVV10": 0.52, "CCSD(T) on a cluster": 0.79, "HSE06-D3(BJ)": 0.64, "rev-vdW-DF2": 0.55, "RPBE": 0.9, "ωB97M-V": 0.66}], "agreement": {"margin": 0.03, "all methods but CCSD(T) on a cluster and RPBE": {"on_each_member's_sign": {"agree": 6, "disagree": 0}, "on_each_pair's_order": {"agree": 14, "disagree": 0, "too_close_to_tell": 1}}, "all methods": {"on_each_member's_sign": {"agree": 2, "disagree": 4}, "on_each_pair's_order": {"agree": 12, "disagree": 1, "too_close_to_tell": 2}}, "HSE06-D3(BJ) against r²SCAN+rVV10": {"on_each_member's_sign": {"agree": 6, "disagree": 0}, "on_each_pair's_order": {"agree": 14, "disagree": 0, "too_close_to_tell": 1}, "mean_difference": 0.188, "mean_absolute_difference_as_percent_of_the_mean_size": 31.2, "mean_absolute_difference_in_changes_between_members_as_percent_of_their_mean_size": 8.2}, "rev-vdW-DF2 against r²SCAN+rVV10": {"on_each_member's_sign": {"agree": 6, "disagree": 0}, "on_each_pair's_order": {"agree": 15, "disagree": 0}, "mean_difference": 0.115, "mean_absolute_difference_as_percent_of_the_mean_size": 19.1, "mean_absolute_difference_in_changes_between_members_as_percent_of_their_mean_size": 7.7}, "ωB97M-V against r²SCAN+rVV10": {"on_each_member's_sign": {"agree": 6, "disagree": 0}, "on_each_pair's_order": {"agree": 14, "disagree": 0, "too_close_to_tell": 1}, "mean_difference": 0.173, "mean_absolute_difference_as_percent_of_the_mean_size": 28.7, "mean_absolute_difference_in_changes_between_members_as_percent_of_their_mean_size": 8.6}, "CCSD(T) on a cluster against r²SCAN+rVV10": {"on_each_member's_sign": {"agree": 5, "disagree": 0, "too_close_to_tell": 1}, "on_each_pair's_order": {"agree": 14, "disagree": 1}, "mean_difference": 0.3, "mean_absolute_difference_as_percent_of_the_mean_size": 49.7, "mean_absolute_difference_in_changes_between_members_as_percent_of_their_mean_size": 11.9}, "RPBE against r²SCAN+rVV10": {"on_each_member's_sign": {"agree": 2, "disagree": 4}, "on_each_pair's_order": {"agree": 12, "disagree": 0, "too_close_to_tell": 3}, "mean_difference": 0.76, "mean_absolute_difference_as_percent_of_the_mean_size": 126.0, "mean_absolute_difference_in_changes_between_members_as_percent_of_their_mean_size": 29.8}}}, {"quantity": "the adsorption energy, in eV", "methods_and_checks": ["Plane-wave PAW DFT on slabs in the DFT code, with no zero-point terms. A learned potential proposed the structures, r²SCAN+rVV10 converged them, and any other method is a single point on those. Where 17 saddles from the same search were set against experiments, mostly for small molecules on silicon and metals, r²SCAN+rVV10's energy from the gas was off by 0.38 eV on average (70% of their mean size), and too low in 16. Against seven measured activation energies of eliminations from silanes, halodisilanes and germanes in the gas, r²SCAN+rVV10 with zero-point terms was off by 0.18 eV on average (8%), and missed our mark on the changes between like reactions (0.28 eV off, or about 100% of their mean size). On those molecules ωB97M-V (7%) and CCSD(T) (5%) met our marks. The highest step of one atom's removal didn't predict the measured activation energies of eight whole etches of Si and SiO₂, and missed our mark. Three of those, all by halogens or their atoms, had a stage for which no path to a stable product was found, and the other five were off by 0.8 eV on average (about 80%). RPBE has no dispersion term, so can put a state that dispersion binds, as it does a large adsorbed molecule, far too high. The methods' agreement is therefore also counted without it. A value “on a cluster” is a hybrid's on the slab, corrected to the named method on a cluster that is cut from it, and so isn't independent of that hybrid's."], "members": [{"member": "HF", "r²SCAN+rVV10": -1.37, "CCSD(T) on a cluster": -1.17, "HSE06-D3(BJ)": -1.28, "rev-vdW-DF2": -1.24, "RPBE": -0.78, "ωB97M-V": -1.2}, {"member": "H₂O", "note": "Its own record lists a doubt.", "r²SCAN+rVV10": -1.48, "CCSD(T) on a cluster": -1.2, "HSE06-D3(BJ)": -1.37, "rev-vdW-DF2": -1.37, "RPBE": -0.7, "ωB97M-V": -1.25}, {"member": "MeOH", "r²SCAN+rVV10": -1.46, "CCSD(T) on a cluster": -1.28, "HSE06-D3(BJ)": -1.36, "rev-vdW-DF2": -1.33, "RPBE": -0.67, "ωB97M-V": -1.32}, {"member": "NH₃", "note": "Its own record lists a doubt. Its path starts with one bond already parted, for which no saddle was located. In its adsorbed complex a proton is shared or has passed to a base.", "r²SCAN+rVV10": -1.86, "CCSD(T) on a cluster": -1.47, "HSE06-D3(BJ)": -1.76, "rev-vdW-DF2": -1.81, "RPBE": -1.02, "ωB97M-V": -1.58}, {"member": "a group of the surface", "r²SCAN+rVV10": -0.72, "CCSD(T) on a cluster": -0.61, "HSE06-D3(BJ)": -0.67, "rev-vdW-DF2": -0.65, "RPBE": -0.4, "ωB97M-V": -0.63}, {"member": "none", "r²SCAN+rVV10": -0.7, "CCSD(T) on a cluster": -0.58, "HSE06-D3(BJ)": -0.65, "rev-vdW-DF2": -0.63, "RPBE": -0.4, "ωB97M-V": -0.6}], "agreement": {"margin": 0.03, "all methods but CCSD(T) on a cluster and RPBE": {"on_each_member's_sign": {"agree": 6, "disagree": 0}, "on_each_pair's_order": {"agree": 13, "disagree": 1, "too_close_to_tell": 1}}, "all methods": {"on_each_member's_sign": {"agree": 6, "disagree": 0}, "on_each_pair's_order": {"agree": 11, "disagree": 3, "too_close_to_tell": 1}}, "HSE06-D3(BJ) against r²SCAN+rVV10": {"on_each_member's_sign": {"agree": 6, "disagree": 0}, "on_each_pair's_order": {"agree": 13, "disagree": 0, "too_close_to_tell": 2}, "mean_difference": 0.0833, "mean_absolute_difference_as_percent_of_the_mean_size": 6.6, "mean_absolute_difference_in_changes_between_members_as_percent_of_their_mean_size": 5.6}, "rev-vdW-DF2 against r²SCAN+rVV10": {"on_each_member's_sign": {"agree": 6, "disagree": 0}, "on_each_pair's_order": {"agree": 13, "disagree": 0, "too_close_to_tell": 2}, "mean_difference": 0.0933, "mean_absolute_difference_as_percent_of_the_mean_size": 7.4, "mean_absolute_difference_in_changes_between_members_as_percent_of_their_mean_size": 7.6}, "ωB97M-V against r²SCAN+rVV10": {"on_each_member's_sign": {"agree": 6, "disagree": 0}, "on_each_pair's_order": {"agree": 13, "disagree": 0, "too_close_to_tell": 2}, "mean_difference": 0.168, "mean_absolute_difference_as_percent_of_the_mean_size": 13.3, "mean_absolute_difference_in_changes_between_members_as_percent_of_their_mean_size": 16.8}, "CCSD(T) on a cluster against r²SCAN+rVV10": {"on_each_member's_sign": {"agree": 6, "disagree": 0}, "on_each_pair's_order": {"agree": 12, "disagree": 0, "too_close_to_tell": 3}, "mean_difference": 0.213, "mean_absolute_difference_as_percent_of_the_mean_size": 16.9, "mean_absolute_difference_in_changes_between_members_as_percent_of_their_mean_size": 23.3}, "RPBE against r²SCAN+rVV10": {"on_each_member's_sign": {"agree": 6, "disagree": 0}, "on_each_pair's_order": {"agree": 11, "disagree": 2, "too_close_to_tell": 2}, "mean_difference": 0.603, "mean_absolute_difference_as_percent_of_the_mean_size": 47.7, "mean_absolute_difference_in_changes_between_members_as_percent_of_their_mean_size": 52.6}}}, {"quantity": "the reaction energy, in eV", "methods_and_checks": ["Plane-wave PAW DFT on slabs in the DFT code, with no zero-point terms. A learned potential proposed the structures, r²SCAN+rVV10 converged them, and any other method is a single point on those. Where 17 saddles from the same search were set against experiments, mostly for small molecules on silicon and metals, r²SCAN+rVV10's energy from the gas was off by 0.38 eV on average (70% of their mean size), and too low in 16. Against seven measured activation energies of eliminations from silanes, halodisilanes and germanes in the gas, r²SCAN+rVV10 with zero-point terms was off by 0.18 eV on average (8%), and missed our mark on the changes between like reactions (0.28 eV off, or about 100% of their mean size). On those molecules ωB97M-V (7%) and CCSD(T) (5%) met our marks. The highest step of one atom's removal didn't predict the measured activation energies of eight whole etches of Si and SiO₂, and missed our mark. Three of those, all by halogens or their atoms, had a stage for which no path to a stable product was found, and the other five were off by 0.8 eV on average (about 80%). RPBE has no dispersion term, so can put a state that dispersion binds, as it does a large adsorbed molecule, far too high. The methods' agreement is therefore also counted without it. A value “on a cluster” is a hybrid's on the slab, corrected to the named method on a cluster that is cut from it, and so isn't independent of that hybrid's. A relay comes back unchanged, so it can't change this energy. Any differences here only show which forms of the surface and the product each case's search found."], "members": [{"member": "HF", "r²SCAN+rVV10": -0.34, "CCSD(T) on a cluster": -0.33, "HSE06-D3(BJ)": -0.32, "rev-vdW-DF2": -0.3, "RPBE": -0.43, "ωB97M-V": -0.31}, {"member": "H₂O", "note": "Its own record lists a doubt. It's to the lowest product found. The path's own is -0.24 eV in r²SCAN+rVV10.", "r²SCAN+rVV10": -0.34, "CCSD(T) on a cluster": -0.33, "HSE06-D3(BJ)": -0.32, "rev-vdW-DF2": -0.3, "RPBE": -0.43, "ωB97M-V": -0.32}, {"member": "MeOH", "r²SCAN+rVV10": -0.34, "CCSD(T) on a cluster": -0.33, "HSE06-D3(BJ)": -0.32, "rev-vdW-DF2": -0.3, "RPBE": -0.43, "ωB97M-V": -0.31}, {"member": "NH₃", "note": "Its own record lists a doubt. In its adsorbed complex a proton is shared or has passed to a base.", "r²SCAN+rVV10": -0.34, "CCSD(T) on a cluster": -0.33, "HSE06-D3(BJ)": -0.32, "rev-vdW-DF2": -0.3, "RPBE": -0.43, "ωB97M-V": -0.32}, {"member": "a group of the surface", "note": "It's to the lowest product found. The path's own is -0.26 eV in r²SCAN+rVV10.", "r²SCAN+rVV10": -0.34, "CCSD(T) on a cluster": -0.34, "HSE06-D3(BJ)": -0.32, "rev-vdW-DF2": -0.3, "RPBE": -0.43, "ωB97M-V": -0.32}, {"member": "none", "note": "It's to the lowest product found. The path's own is -0.24 eV in r²SCAN+rVV10.", "r²SCAN+rVV10": -0.34, "CCSD(T) on a cluster": -0.33, "HSE06-D3(BJ)": -0.32, "rev-vdW-DF2": -0.3, "RPBE": -0.43, "ωB97M-V": -0.31}], "agreement": {"margin": 0.03, "all methods but CCSD(T) on a cluster and RPBE": {"on_each_member's_sign": {"agree": 6, "disagree": 0}, "on_each_pair's_order": {"agree": 0, "disagree": 0, "too_close_to_tell": 15}}, "all methods": {"on_each_member's_sign": {"agree": 6, "disagree": 0}, "on_each_pair's_order": {"agree": 0, "disagree": 0, "too_close_to_tell": 15}}, "HSE06-D3(BJ) against r²SCAN+rVV10": {"on_each_member's_sign": {"agree": 6, "disagree": 0}, "on_each_pair's_order": {"agree": 0, "disagree": 0, "too_close_to_tell": 15}, "mean_difference": 0.02, "mean_absolute_difference_as_percent_of_the_mean_size": 5.9, "mean_absolute_difference_in_changes_between_members_as_percent_of_their_mean_size": null}, "rev-vdW-DF2 against r²SCAN+rVV10": {"on_each_member's_sign": {"agree": 6, "disagree": 0}, "on_each_pair's_order": {"agree": 0, "disagree": 0, "too_close_to_tell": 15}, "mean_difference": 0.04, "mean_absolute_difference_as_percent_of_the_mean_size": 11.8, "mean_absolute_difference_in_changes_between_members_as_percent_of_their_mean_size": null}, "ωB97M-V against r²SCAN+rVV10": {"on_each_member's_sign": {"agree": 6, "disagree": 0}, "on_each_pair's_order": {"agree": 0, "disagree": 0, "too_close_to_tell": 15}, "mean_difference": 0.025, "mean_absolute_difference_as_percent_of_the_mean_size": 7.4, "mean_absolute_difference_in_changes_between_members_as_percent_of_their_mean_size": null}, "CCSD(T) on a cluster against r²SCAN+rVV10": {"on_each_member's_sign": {"agree": 6, "disagree": 0}, "on_each_pair's_order": {"agree": 0, "disagree": 0, "too_close_to_tell": 15}, "mean_difference": 0.00833, "mean_absolute_difference_as_percent_of_the_mean_size": 2.5, "mean_absolute_difference_in_changes_between_members_as_percent_of_their_mean_size": null}, "RPBE against r²SCAN+rVV10": {"on_each_member's_sign": {"agree": 6, "disagree": 0}, "on_each_pair's_order": {"agree": 0, "disagree": 0, "too_close_to_tell": 15}, "mean_difference": -0.09, "mean_absolute_difference_as_percent_of_the_mean_size": 26.5, "mean_absolute_difference_in_changes_between_members_as_percent_of_their_mean_size": null}}}]}